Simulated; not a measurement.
{"formula": "La2Co3", "space_group": "Cmce", "property": "electric field gradients and quadrupole couplings", "method": {"name": "r²SCAN", "program": "dft", "known_error": "In our tests on 74 crystals, none a known magnet or with a U, 83 quadrupole couplings lay typically 10% from the measured ones, but small ones can be far off, and in four salts with nearly degenerate d orbitals Fe's Mössbauer splittings were mostly 1.6 to 3 times too large."}, "notes": ["The gradients are for atoms at rest. Vzz is the tensor's principal value of largest size. A coupling is the size of eQVzz/h, for the isotope's tabulated quadrupole moment Q (Stone, IAEA, INDC(NDS)-0833, 2021). A site's number counts its element's sites in the structure's order.", "The gradients are those of the magnetic state, whose order, uneven filling of the orbitals or slight distortion can give a site a gradient or an asymmetry that the structure's symmetry forbids. Where it makes a site's atoms differ, the largest is given. An NQR line leaves out the hyperfine field of that order, which would split it.", "The remaining notes are on the crystal's structure and ground state.", "r²SCAN puts the magnetic metals Cr, Fe and Co too low in energy beside many of their compounds, so one that has been made can seem unstable, most of all where that element is among its competing phases.", "r²SCAN can give a metal moments that are too large, or that the real one lacks, and can choose the wrong order."], "caution": "Some of these results are doubtful; see the notes after them.", "structure": {"cell": {"a": 4.804, "b": 10.465, "c": 7.947}, "sites": [["La", "8f", 0, 0.1569, 0.4118], ["Co", "4a", 0, 0, 0], ["Co", "8e", 0.25, 0.4317, 0.25]], "relaxed_in": "r²SCAN", "starting_structure": "a measured one from the Crystallography Open Database"}, "values": {"sites": {"La": {"Vzz_1e21_V_per_m2": -13.0, "asymmetry": 0.75, "isotope": "139La", "quadrupole_coupling_size_MHz": 64.8, "highest_NQR_line_MHz": 13.1}, "Co1": {"Vzz_1e21_V_per_m2": -5.62, "asymmetry": 0.06, "Vzz_axis": "at 32° to its shortest bond (to Co)", "isotope": "59Co", "quadrupole_coupling_size_MHz": 57.1, "highest_NQR_line_MHz": 12.2}, "Co2": {"Vzz_1e21_V_per_m2": -2.33, "asymmetry": 0.39, "Vzz_axis": "at 43° to its shortest bond (to Co)", "isotope": "59Co", "quadrupole_coupling_size_MHz": 23.7, "highest_NQR_line_MHz": 4.99}}}, "ground_state": {"method": "r²SCAN", "program": "dft", "energy_above_hull_meV_per_atom": 37, "magnetic_order": "antiferromagnetic"}, "notes_on_the_results": {"notes": ["By Löwdin's projections, Co1's d orbitals hold 7.77 electrons, and dxy + dx²−y² − (dxz + dyz)/2 − dz² is +0.07, with z along the axis of Vzz; Co2's d orbitals hold 7.77 electrons, and dxy + dx²−y² − (dxz + dyz)/2 − dz² is +0.14, with z along the axis of Vzz. These counts move charge from anions to cations, so they compare only between sites with like neighbours, and to about 0.03 electron. A positive imbalance makes Vzz more positive, but uneven p orbitals, which aren't counted, often outweigh it.", "At La, a coarser mesh of k-points may change the gradient by up to a quarter, or by 0.04 × 10²¹ V/m² where it is small."]}, "run_times": {"this_property": ["r²SCAN single point with electric field gradients, 2 runs (20 atoms, spin-polarised): 92 s (240 k-points) and 2.9 min (490 k-points) on 16 vCPUs (AMD EPYC).", "r²SCAN single point (20 atoms, 240 k-points, spin-polarised): 2.0 min on 16 vCPUs (AMD EPYC).", "Together these used 1.7 vCPU-hours."]}}